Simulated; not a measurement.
{"formula": "Ti3Ta4W2", "space_group": "P-1", "property": "electric field gradients and quadrupole couplings", "method": {"name": "r²SCAN", "program": "dft", "known_error": "In our tests on 74 crystals, none a known magnet or with a U, 83 quadrupole couplings lay typically 10% from the measured ones, but small ones can be far off, and in four salts with nearly degenerate d orbitals Fe's Mössbauer splittings were mostly 1.6 to 3 times too large."}, "notes": ["The gradients are for atoms at rest. Vzz is the tensor's principal value of largest size. A coupling is the size of eQVzz/h, for the isotope's tabulated quadrupole moment Q (Stone, IAEA, INDC(NDS)-0833, 2021). A site's number counts its element's sites in the structure's order.", "Spin–orbit coupling is left out, which can move the gradients at and beside Ta and W. In our tests it moved some heavy elements' by next to nothing, and Bi's in Bi₂Se₃ by over half.", "We haven't compared a gradient at W1 and W2 with measurement, so the known error doesn't cover it.", "The gradients are those of the magnetic state, whose order, uneven filling of the orbitals or slight distortion can give a site a gradient or an asymmetry that the structure's symmetry forbids. Where it makes a site's atoms differ, the largest is given. An NQR line leaves out the hyperfine field of that order, which would split it.", "The remaining notes are on the crystal's structure and ground state.", "r²SCAN can give a metal moments that are too large, or that the real one lacks, and can choose the wrong order."], "caution": "Some of these results are doubtful; see the notes after them.", "structure": {"cell": {"a": 5.64, "b": 7.073, "c": 8.427, "alpha": 97.74, "beta": 109.63, "gamma": 97.24}, "sites": [["Ti", "2i", 0.0749, 0.3358, 0.0515], ["Ti", "2i", 0.0929, 0.3196, 0.7287], ["Ti", "2i", 0.2543, 0.99, 0.5152], ["Ta", "2i", 0.0819, 0.3343, 0.3904], ["Ta", "2i", 0.2567, 0.0044, 0.1691], ["Ta", "2i", 0.4162, 0.6608, 0.286], ["Ta", "2i", 0.4222, 0.6748, 0.944], ["W", "2i", 0.2428, 0.9966, 0.8353], ["W", "2i", 0.4166, 0.6643, 0.6126]], "relaxed_in": "r²SCAN", "starting_structure": "a calculated one from the Alexandria database"}, "values": {"sites": {"Ti1": {"Vzz_1e21_V_per_m2": -0.92, "asymmetry": 0.84, "Vzz_axis": "at 90° to its shortest bond (to Ti)", "isotope": "49Ti", "quadrupole_coupling_size_MHz": 5.51, "highest_NQR_line_MHz": 1.09}, "Ti2": {"Vzz_1e21_V_per_m2": -1.43, "asymmetry": 0.71, "Vzz_axis": "along its bonds to Ta and W", "isotope": "49Ti", "quadrupole_coupling_size_MHz": 8.56, "highest_NQR_line_MHz": 1.74}, "Ti3": {"Vzz_1e21_V_per_m2": -1.98, "asymmetry": 0.91, "Vzz_axis": "at 33° to its shortest bond (to W)", "isotope": "49Ti", "quadrupole_coupling_size_MHz": 11.8, "highest_NQR_line_MHz": 2.3}, "Ta1": {"Vzz_1e21_V_per_m2": -17.5, "asymmetry": 0.5, "isotope": "181Ta", "quadrupole_coupling_size_MHz": 1343, "highest_NQR_line_MHz": 280}, "Ta2": {"Vzz_1e21_V_per_m2": -9.36, "asymmetry": 0.71, "isotope": "181Ta", "quadrupole_coupling_size_MHz": 717, "highest_NQR_line_MHz": 146}, "Ta3": {"Vzz_1e21_V_per_m2": -13.7, "asymmetry": 0.85, "isotope": "181Ta", "quadrupole_coupling_size_MHz": 1052, "highest_NQR_line_MHz": 208}, "Ta4": {"Vzz_1e21_V_per_m2": 10.2, "asymmetry": 0.5, "isotope": "181Ta", "quadrupole_coupling_size_MHz": 779, "highest_NQR_line_MHz": 163}, "W1": {"Vzz_1e21_V_per_m2": 6.65, "asymmetry": 0.2}, "W2": {"Vzz_1e21_V_per_m2": 9.05, "asymmetry": 0.6}}}, "ground_state": {"method": "r²SCAN", "program": "dft", "energy_above_hull_meV_per_atom": 48, "magnetic_order": "ferromagnetic", "kind_of_order_is_decided_in_this_method": false}, "notes_on_the_results": {"notes": ["At Ta1, Ta2, Ta3, Ta4, W1 and W2, a coarser mesh of k-points may change the gradient by up to a quarter, or by 0.04 × 10²¹ V/m² where it is small.", "Where the asymmetry is near 1, Vzz's sign and axis say little.", "The remaining notes are on the crystal's structure and ground state.", "The magnetic order is undecided, since the lowest states are too close to rank with confidence."]}, "run_times": {"this_property": ["r²SCAN single point with electric field gradients, 2 runs (18 atoms, spin-polarised): 6.2 min (300 k-points) and 7.8 min (672 k-points) on 16 vCPUs (Intel Xeon)."]}}